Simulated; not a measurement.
{"formula": "Ta2VO6", "space_group": "P-31m", "property": "band gap", "method": {"name": "HSE06, without phonons or spin–orbit coupling, but for the values that name the coupling", "program": "dft", "known_error": "In our tests on seven magnetic oxides of Ti or V, HSE06's gap was 0.9 to 2.2 eV wider than the measured one."}, "notes": ["Whether the gap is direct is judged in the zone of the magnetic cell, which is twice as large as the crystal's primitive cell and folds its bands.", "HSE06 can hold up moments and open a false gap in a compound that is really a metal, as many with one d electron or a mixed valence are.", "That is with the moments along c, and is only an estimate, since a magnet's band edges may be other states in the two methods.", "The remaining notes are on the crystal's structure and ground state.", "r²SCAN+U can choose the wrong magnetic order, or give one to a crystal that really has none."], "caution": "The crystal's structure or ground state is in some doubt; see the notes after the results.", "structure": {"cell": {"a": 5.214, "c": 4.507}, "sites": [["Ta", "2c", "1/3", "2/3", 0], ["V", "1b", 0, 0, 0.5], ["O", "6k", 0.3531, 0, 0.2332]], "relaxed_in": "r²SCAN+U (U = 1 eV on V)", "starting_structure": "a calculated one from the Alexandria database"}, "values": {"band_gap_eV": 2.46, "gap_type": "direct", "least_direct_gap_eV": 2.46, "band_gap_with_spin_orbit_eV": 2.45, "sizes_of_the_largest_moments_within_atomic_spheres_μB": {"V": 2.33}}, "ground_state": {"method": "r²SCAN+U", "program": "dft", "energy_above_hull_meV_per_atom": 88, "band_gap_eV": 1.64, "band_gap_with_spin_orbit_eV": 1.63, "magnetic_order": "antiferromagnetic"}, "notes_on_the_results": {"notes": ["The gap with spin–orbit coupling is HSE06's, less the 0.01 eV that the coupling takes from the gap in r²SCAN+U on this structure.", "The remaining notes are on the crystal's structure and ground state.", "The crystal lies 88 meV per atom above another structure of this formula, a measured one (COD 1001151) in space group P4_2/mnm."]}, "run_times": {"this_property": ["HSE06 single point with band energies (18 atoms, 48 k-points, bands at 5 k-points, spin-polarised): 53 s on 16 vCPUs (AMD EPYC)."]}}